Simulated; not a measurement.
{"formula": "BaCuRuO5", "space_group": "P-1", "property": "phonon spectrum", "method": {"name": "harmonic phonons by finite displacements in r²SCAN", "program": "Our DFT code for the forces and phonopy 4.13 for the interpolation, with our own scripts for the force constants and sums", "known_error": "In our tests of r²SCAN, 11 of 136 crystals with a measured structure had an imaginary mode, and in 7 crystals whose lowest mode was at 20i to 73i cm⁻¹, VASP's lay within 9 cm⁻¹ of it."}, "notes": ["The force constants are from frozen waves at 8 distinct wavevectors, on a superlattice that is at least 11 Å across. The softest waves were calculated again with more k-points.", "The electrons are smeared by 0.15 eV, which weakens any anomaly that comes from the Fermi surface.", "The zone's boundary is listed only where a wave doubles the cell.", "The forces are those of its calculated ferrimagnetic order at 0 K.", "The k-points can move a metal's low modes far: in our tests a denser mesh raised one by half in one metal, and made a large imaginary one real in another.", "The spectrum is that of this magnetic state, and weak moments that the real metal lacks could hide an instability.", "The dispersion's lines are in the reciprocal axes of the conventional cell, and run from Γ up to the wave that doubles the primitive cell. A point with * is interpolated, which is least sure for the lowest branches, and can make a real mode imaginary.", "A negative frequency is an imaginary one.", "Wavevectors q are in the reciprocal axes of the conventional cell.", "The remaining notes are on the crystal's structure and ground state.", "r²SCAN binds monovalent Cu in oxides too weakly against divalent Cu and the metal, by about 0.1 eV for each Cu atom in our test against measurement. So it makes Cu₂O unstable against CuO and Cu, though the real one is stable.", "Without a U, r²SCAN can turn an insulating oxide or halide with moments into a metal.", "r²SCAN can give a metal moments that are too large, or that the real one lacks, and can choose the wrong order."], "caution": "Some of these results are doubtful; see the notes after them.", "structure": {"cell": {"a": 5.598, "b": 5.964, "c": 7.275, "alpha": 110.93, "beta": 97.42, "gamma": 108.38}, "sites": [["Ba", "2i", 0.3599, 0.6921, 0.1797], ["Cu", "2i", 0.2852, 0.6562, 0.6717], ["Ru", "1a", 0, 0, 0], ["Ru", "1b", 0, 0, 0.5], ["O", "2i", 0.0378, 0.1503, 0.7969], ["O", "2i", 0.0654, 0.7047, 0.8458], ["O", "2i", 0.2593, 0.8673, 0.5443], ["O", "2i", 0.2628, 0.3159, 0.5509], ["O", "2i", 0.3631, 0.1903, 0.119]], "relaxed_in": "r²SCAN", "starting_structure": "a calculated one from the Alexandria database"}, "values": {"has_imaginary_modes": true, "most_imaginary_frequency_cm-1": -40, "most_imaginary_at": "q = (0, 1/2, 0)", "highest_frequency_cm-1": 700, "optical_frequencies_at_gamma_cm-1": [68, 72, 88, 101, 105, 109, 117, 121, 123, 142, 144, 159, 165, 181, 185, 193, 224, 243, 251, 251, 267, 292, 307, 311, 345, 362, 366, 379, 408, 412, 416, 445, 449, 455, 487, 517, 535, 539, 572, 583, 610, 620, 656, 662, 690], "frequencies_at_zone_boundary_cm-1": {"q = (0, 1/2, 0)": [-40, 37, 69, 74, 78, 86, 98, 102, 107, 115, 124, 140, 145, 149, 155, 177, 193, 196, 202, 230, 236, 249, 267, 271, 298, 322, 323, 342, 345, 353, 374, 403, 418, 424, 439, 453, 484, 490, 513, 529, 532, 579, 602, 618, 629, 645, 676, 693], "q = (1/2, 0, 0)": [24, 57, 76, 77, 82, 84, 93, 105, 106, 125, 127, 135, 150, 161, 172, 178, 185, 187, 206, 223, 260, 268, 275, 278, 280, 303, 316, 339, 359, 365, 381, 405, 418, 441, 443, 446, 467, 483, 516, 559, 567, 574, 586, 603, 619, 641, 681, 682], "q = (0, 1/2, 1/2)": [32, 63, 67, 79, 85, 96, 101, 106, 113, 120, 131, 135, 144, 164, 174, 180, 201, 211, 213, 226, 229, 238, 266, 296, 311, 316, 328, 331, 350, 364, 374, 408, 419, 419, 441, 451, 455, 490, 527, 531, 554, 555, 607, 623, 635, 636, 672, 688], "q = (1/2, 1/2, 0)": [47, 54, 68, 72, 86, 91, 95, 101, 122, 127, 132, 151, 163, 167, 176, 188, 191, 202, 215, 231, 251, 256, 260, 282, 298, 318, 329, 344, 345, 358, 391, 422, 423, 430, 434, 449, 462, 503, 506, 553, 560, 582, 587, 626, 629, 646, 647, 694], "q = (0, 0, 1/2)": [54, 61, 65, 77, 82, 85, 100, 109, 113, 115, 125, 133, 145, 158, 167, 172, 176, 193, 206, 221, 237, 259, 263, 278, 296, 315, 324, 328, 364, 374, 377, 391, 416, 421, 427, 448, 465, 487, 532, 535, 545, 582, 595, 605, 621, 641, 657, 692], "q = (1/2, 0, 1/2)": [59, 64, 72, 74, 91, 100, 107, 107, 120, 120, 122, 141, 151, 157, 177, 181, 190, 193, 219, 222, 255, 264, 275, 287, 299, 312, 319, 324, 355, 376, 384, 401, 421, 422, 435, 459, 462, 487, 540, 542, 565, 591, 597, 602, 620, 630, 672, 680], "q = (1/2, 1/2, 1/2)": [63, 70, 80, 83, 86, 88, 102, 106, 113, 129, 143, 152, 163, 180, 185, 193, 194, 205, 222, 233, 240, 255, 269, 294, 304, 315, 321, 332, 354, 376, 391, 408, 421, 427, 440, 448, 463, 490, 526, 543, 570, 572, 606, 616, 631, 639, 643, 690]}, "dispersion_cm-1": {"(ζ, 0, 0)": {"ζ = 0": [0, 0, 0, 68, 72, 88, 101, 105, 109, 117, 121, 123, 142, 144, 159, 165, 181, 185, 193, 224, 243, 251, 251, 267, 292, 307, 311, 345, 362, 366, 379, 408, 412, 416, 445, 449, 455, 487, 517, 535, 539, 572, 583, 610, 620, 656, 662, 690], "ζ = 1/4*": [23, 46, 62, 70, 88, 95, 101, 106, 110, 114, 121, 136, 141, 159, 166, 170, 180, 192, 197, 224, 250, 258, 262, 268, 289, 306, 313, 340, 360, 364, 381, 407, 415, 425, 443, 450, 463, 484, 516, 546, 551, 572, 587, 607, 620, 648, 669, 689], "ζ = 1/2": [24, 57, 76, 77, 82, 84, 93, 105, 106, 125, 127, 135, 150, 161, 172, 178, 185, 187, 206, 223, 260, 268, 275, 278, 280, 303, 316, 339, 359, 365, 381, 405, 418, 441, 443, 446, 467, 483, 516, 559, 567, 574, 586, 603, 619, 641, 681, 682]}, "(0, ζ, 0)": {"ζ = 0": [0, 0, 0, 68, 72, 88, 101, 105, 109, 117, 121, 123, 142, 144, 159, 165, 181, 185, 193, 224, 243, 251, 251, 267, 292, 307, 311, 345, 362, 366, 379, 408, 412, 416, 445, 449, 455, 487, 517, 535, 539, 572, 583, 610, 620, 656, 662, 690], "ζ = 1/4*": [22, 44, 46, 64, 80, 89, 102, 105, 107, 114, 122, 131, 141, 156, 156, 172, 185, 190, 197, 220, 247, 251, 256, 267, 295, 310, 325, 340, 354, 360, 374, 405, 415, 420, 434, 455, 473, 488, 514, 532, 536, 576, 601, 614, 624, 640, 665, 698], "ζ = 1/2": [-40, 37, 69, 74, 78, 86, 98, 102, 107, 115, 124, 140, 145, 149, 155, 177, 193, 196, 202, 230, 236, 249, 267, 271, 298, 322, 323, 342, 345, 353, 374, 403, 418, 424, 439, 453, 484, 490, 513, 529, 532, 579, 602, 618, 629, 645, 676, 693]}, "(0, 0, ζ)": {"ζ = 0": [0, 0, 0, 68, 72, 88, 101, 105, 109, 117, 121, 123, 142, 144, 159, 165, 181, 185, 193, 224, 243, 251, 251, 267, 292, 307, 311, 345, 362, 366, 379, 408, 412, 416, 445, 449, 455, 487, 517, 535, 539, 572, 583, 610, 620, 656, 662, 690], "ζ = 1/4*": [31, 40, 57, 69, 75, 98, 99, 106, 110, 117, 123, 136, 145, 147, 156, 171, 185, 193, 209, 213, 243, 249, 259, 272, 292, 309, 315, 340, 360, 368, 380, 400, 416, 417, 434, 451, 460, 487, 526, 535, 539, 576, 589, 608, 620, 652, 659, 691], "ζ = 1/2": [54, 61, 65, 77, 82, 85, 100, 109, 113, 115, 125, 133, 145, 158, 167, 172, 176, 193, 206, 221, 237, 259, 263, 278, 296, 315, 324, 328, 364, 374, 377, 391, 416, 421, 427, 448, 465, 487, 532, 535, 545, 582, 595, 605, 621, 641, 657, 692]}}, "density_of_states": {"bin_width_cm-1": 40, "percent_of_modes": [1, 7, 12, 9, 9, 5, 7, 5, 6, 4, 8, 5, 3, 5, 4, 6, 3, 2], "percent_imaginary": "<0.1"}, "mean_frequency_cm-1": null, "zero_point_energy_meV_per_atom": null, "vibrational_entropy_J_per_K_mol_atoms": null, "isochoric_heat_capacity_J_per_K_mol_atoms": null}, "ground_state": {"method": "r²SCAN", "program": "our DFT code", "energy_above_hull_meV_per_atom": 98, "magnetic_order": "ferrimagnetic"}, "notes_on_the_results": {"notes": ["There are imaginary modes at 1 of the 8 wavevectors that were calculated. The lowest calculated mode is 40i cm⁻¹ at q = (0, 1/2, 0). It has 39% of its kinetic energy on O, 25% on Cu, 25% on Ru and 11% on Ba. O moves furthest. So in r²SCAN the crystal would distort at 0 K, but that functional can invent such a mode in a magnetic metal. In our test it gave a stable ferromagnet (hcp Co) a mode of about 250i cm⁻¹ in two codes, where PBEsol has a real one at 266 cm⁻¹.", "The sums over the modes don't count as values, since they need every mode to be real. With every imaginary mode taken as a real one of the same size, the sums over the zone give a mean frequency of 315 cm⁻¹, a zero-point energy of 58.7 meV per atom, and at 298 K an entropy of 23.0 and a heat capacity of 20.0 J/(K·mol of atoms).", "It's calculated as a metal, without LO–TO splitting, so if the real crystal has a gap, the top of each band of modes may be too low.", "The remaining notes are on the crystal's structure and ground state.", "The crystal's relaxation began in space group C2/c with 16 atoms in the primitive cell, and didn't keep that symmetry.", "The ground state leaves out spin–orbit coupling, which is strong on Ru, and can change or remove the moments, and with them the order and any gap."]}, "run_times": {"this_property": ["Our DFT code, r²SCAN single point, 314 runs (spin-polarised): from 22 s (16 atoms, 256 k-points) to 10 min (32 atoms, 288 k-points) on 16 vCPUs, summing to 18 h.", "phonopy, phonon spectrum and thermal properties from given force constants (16 atoms): 2 s on 4 vCPUs (AMD EPYC).", "phonopy, phonon density of states from given force constants (16 atoms): 1 s on 4 vCPUs (AMD EPYC).", "phonopy, phonon dispersion from given force constants (16 atoms): 1 s on 4 vCPUs (AMD EPYC).", "Together these used 283 vCPU-hours."]}}